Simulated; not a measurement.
{"formula": "CaLaPdSi2", "space_group": "C2/m", "property": "Bader charges", "method": {"name": "r²SCAN, with Bader's analysis of the density", "program": "our DFT code", "known_error": "In our tests on over 100 crystals, our DFT code's and VASP's mean charges of an element differed by 0.01 e in the median, and by about 0.3 e at most, in perchlorates, where our DFT code's match a calculation with all the electrons."}, "notes": ["Sites are numbered by element in the order of the structure's list, and are given only where an element's atoms differ by 0.05 e or more.", "A Bader charge is not an oxidation state: in a salt it's usually smaller, and in an alloy it also counts how the atoms share the space.", "Our own script averages the atoms' charges, and gives any maximum of the density on a bond between two like atoms of a non-metal or metalloid to those atoms.", "Electrons between the atoms, as in an electride, count as an atom's unless the density has a maximum there."], "structure": {"cell": {"a": 11.009, "b": 4.308, "c": 10.889, "beta": 117.06}, "sites": [["Ca", "4i", 0.0981, 0, 0.4006], ["La", "4i", 0.2899, 0, 0.8458], ["Pd", "4i", 0.4378, 0, 0.1849], ["Si", "4i", 0.041, 0, 0.9172], ["Si", "4i", 0.3951, 0, 0.3922]], "relaxed_in": "r²SCAN", "starting_structure": "a calculated one from the Open Quantum Materials Database"}, "values": {"mean_charges_e": {"Ca": 1.37, "La": 1.57, "Pd": -1.1, "Si": -0.91}, "charges_of_unlike_sites_e": {"Si1": -0.61, "Si2": -1.22}, "mean_basin_volumes_Å3": {"Ca": 14.7, "La": 22.6, "Pd": 24.5, "Si": 26.5}}, "ground_state": {"method": "r²SCAN", "program": "our DFT code", "energy_above_hull_meV_per_atom": 25, "magnetic_order": "none"}, "run_times": {"this_property": ["Our DFT code, r²SCAN single point with Bader charges (10 atoms, 450 k-points): 14 s on 16 vCPUs (AMD EPYC)."]}}